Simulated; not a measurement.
{"formula": "NdP3O9", "space_group": "C222_1", "property": "electronic permittivity and Born charges", "method": {"name": "HSE06 perturbation theory, with the ions held, on the structure from r²SCAN", "program": "our DFT code", "known_error": "In our tests of HSE06 on 19 crystals without moments, the electronic permittivity was typically 2% from the measured one, and at worst 35% too low, but no tested crystal had 4f in the core."}, "notes": ["The indices and the reflectance, at normal incidence, hold well below the gap and above the vibrations, and the polarisability is by Clausius and Mossotti's relation. A single permittivity is a mean over directions, and the single index and the reflectance follow from the mean electronic permittivity. The principal indices are listed lowest first, and the birefringence is their spread.", "Tensors have x along a and y in the plane of a and b, and a Born tensor is that of the atom at its site's listed position, with a row for each direction of the field. An element's sites are numbered in the structure's order.", "The structure's stability wasn't tested in HSE06.", "The remaining notes are on the crystal's structure and ground state.", "Nd is calculated as trivalent, with its 4f electrons held in the core, so their moment and levels are left out. Its PAW file is pslibrary's, regenerated with an added f projector that was set by agreement with VASP.", "The gap in r²SCAN is usually too narrow, but the 4f levels that are left out, above all Pr's and Tb's, can really lie inside a wide gap, and make the real one narrower still."], "caution": "The crystal's structure or ground state is in some doubt; see the notes after the results.", "structure": {"cell": {"a": 8.556, "b": 11.214, "c": 7.319}, "sites": [["Nd", "4a", 0.1235, 0, 0], ["P", "4a", 0.7485, 0, 0], ["P", "8c", 0.01, 0.3254, 0.4535], ["O", "4b", 0, 0.3763, 0.25], ["O", "8c", 0.0202, 0.1957, 0.0404], ["O", "8c", 0.1384, 0.3911, 0.9564], ["O", "8c", 0.1531, 0.02, 0.6677], ["O", "8c", 0.1546, 0.3732, 0.5374]], "relaxed_in": "r²SCAN", "starting_structure": "a measured one from the Crystallography Open Database"}, "values": {"electronic_permittivity": 2.58, "refractive_index": 1.61, "principal_refractive_indices": [1.576, 1.615, 1.628], "birefringence": 0.052, "reflectance_below_the_gap": 0.054, "electronic_polarisability_Å3_per_formula_unit": 14.5, "electronic_permittivity_tensor": [[2.65, 0, 0], [0, 2.61, 0], [0, 0, 2.49]], "born_charges_e": [{"site": "Nd", "mean": 4.24, "tensor": [[4.51, 0, 0], [0, 4.38, 0.35], [0, 0.02, 3.83]]}, {"site": "P1", "mean": 3.75, "tensor": [[4.25, 0, 0], [0, 3.6, 0.31], [0, -0.53, 3.39]]}, {"site": "P2", "mean": 3.73, "tensor": [[3.66, 0.04, -0.01], [-0.17, 3.94, 0.48], [0.08, -0.29, 3.59]]}, {"site": "O1", "mean": -1.75, "tensor": [[-0.9, 0, 0.05], [0, -1.16, 0], [-0.14, 0, -3.2]]}, {"site": "O2", "mean": -1.69, "tensor": [[-1.2, 0.42, 0.02], [0.47, -2.86, -0.11], [0.06, -0.29, -1.0]]}, {"site": "O3", "mean": -1.76, "tensor": [[-2.27, -1.12, 0.21], [-1.14, -1.98, 0.14], [0.32, 0.27, -1.02]]}, {"site": "O4", "mean": -1.77, "tensor": [[-1.85, 0.02, 0.45], [0.02, -1.01, -0.01], [0.39, -0.12, -2.44]]}, {"site": "O5", "mean": -1.63, "tensor": [[-2.26, -0.71, -0.28], [-0.61, -1.5, -0.15], [-0.36, -0.17, -1.13]]}]}, "ground_state": {"method": "r²SCAN", "program": "our DFT code", "energy_above_hull_meV_per_atom": 0, "magnetic_order_without_4f_moments": "none"}, "notes_on_the_results": {"notes": ["The remaining notes are on the crystal's structure and ground state.", "Learned potentials relaxed some other structures of this formula and put them higher, and DFT didn't calculate them, so one may still be lower."]}, "run_times": {"this_property": ["Our DFT code, HSE06 single point (26 atoms, 8 k-points): 48 s on 16 vCPUs (AMD EPYC).", "Our DFT code, HSE06 DFPT permittivity and Born charges with their ground state (26 atoms, 8 k-points): 4.2 min on 16 vCPUs (AMD EPYC).", "Together these used 81 vCPU-minutes."]}}